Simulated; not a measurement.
{"formula": "La2Mo3O12", "space_group": "P-42_1m", "property": "Pockels effect", "method": {"name": "r²SCAN perturbation theory for χ⁽²⁾, the Raman tensors, the Born charges and the vibrations at Γ, in a clamped cell at 0 K and at low optical frequency", "program": "The DFT code, with our own scripts for combining those by Veithen, Gonze and Ghosez's formula", "known_error": "In our tests on ten bulk crystals with gaps over 1.5 eV in r²SCAN, a main entry was typically 16% from the measured one and 0.6 to 1.3 times it, but three or four times off against films of AlN and GaN, and other entries were rougher."}, "notes": ["r is in Voigt's notation, with x, y and z along a, b and c. Symmetry gives the entries that aren't listed, and all change sign in the inverted crystal.", "Each largest value is over all polarisations of the light and directions of the field. The field's sense, which isn't given, is the one that makes r positive, and its parts' signs follow that.", "A field E changes the refractive index n by −n³rE/2.", "The remaining notes are on the crystal's structure and ground state.", "In a wide-gap oxide of Ti, V, Nb, Ta, Mo or W, the gap in r²SCAN is typically 0 to 15% below the measured edge of absorption, by our tests."], "structure": {"cell": {"a": 7.67, "c": 10.978}, "sites": [["La", "4e", 0.1911, 0.6911, 0.262], ["Mo", "2a", 0, 0, 0], ["Mo", "4e", 0.2101, 0.7101, 0.6447], ["O", "4e", 0.1984, 0.6984, 0.4854], ["O", "4e", 0.3701, 0.8701, 0.6887], ["O", "8f", 0.0065, 0.7739, 0.7025], ["O", "8f", 0.0419, 0.8174, 0.0931]], "relaxed_in": "r²SCAN", "starting_structure": "a guess, made by putting other elements into another crystal's structure, and relaxing or resizing it with learned potentials"}, "values": {"largest_r_pm_per_V": 3.86, "largest_n3r_pm_per_V": 21.8, "largest_n3r_over_the_permittivity_along_the_field_pm_per_V": 2.41, "of_the_largest_r": {"light_polarised": "at θ = 57° from z and φ = 45° from x", "field": "at θ = 50° from z and φ = 45° from x", "electrons_part_pm_per_V": 0.88, "ions_part_pm_per_V": 2.98, "clamped_permittivity_along_the_field": 9.03, "vibrations_that_give_most": [{"frequency_cm-1": 166, "part_pm_per_V": 0.5, "kinetic_energy": "49% on O, 38% on La and 13% on Mo"}, {"frequency_cm-1": 809, "part_pm_per_V": 0.44, "kinetic_energy": "78% on O and 22% on Mo"}, {"frequency_cm-1": 181, "part_pm_per_V": 0.44, "kinetic_energy": "36% on Mo, 35% on La and 29% on O"}]}, "r_pm_per_V": {"r63": -3.5, "r41": -3.25}, "electrons_parts_pm_per_V": {"r63": -0.79, "r41": -0.75}, "ions_parts_pm_per_V": {"r63": -2.71, "r41": -2.5}, "refractive_indices_for_light_polarised": {"across c": 1.765, "along c": 1.813}}, "ground_state": {"method": "r²SCAN", "program": "dft", "energy_above_hull_meV_per_atom": 16, "magnetic_order": "none"}, "notes_on_the_results": {"notes": ["The electrons' response keeps r²SCAN's own gap, which is about 4.2 eV on its k-mesh, though a mesh can miss the band edges. The cell is clamped, as above its acoustic resonances, so the part that a piezoelectric strain adds is left out.", "The product n³r is largest for about the same light and field as r.", "The ratio of n³r to the clamped permittivity along the field is largest for about the same light and field as r.", "The remaining notes are on the crystal's structure and ground state.", "The crystal lies 16 meV per atom above another structure of this formula, in space group C2/c."]}, "run_times": {"this_property": ["r²SCAN DFPT Raman tensors and χ⁽²⁾ with their ground state (34 atoms, 2×2×2 k-mesh, 18-point k-mesh for the density and further k-points of its own for the field's response): 2.2 min on 16 vCPUs (AMD EPYC).", "r²SCAN DFPT Γ-point phonons, permittivity and Born charges with their ground state (34 atoms, 3×3×3 k-mesh, further k-points of its own for the field's response): 6.5 min on 16 vCPUs (AMD EPYC).", "Together these used 2.3 vCPU-hours."]}}